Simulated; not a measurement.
{"formula": "MgTeO4", "space_group": "Cmmm", "property": "lattice thermal conductivity", "of": {"temperature_K": 600}, "method": {"name": "the phonons' Boltzmann equation with three-phonon, four-phonon and isotope scattering, and wave-like tunnelling between branches, on forces from r²SCAN", "program": "The DFT code, phono3py 4.13 and FourPhonon 1.3, with our own scripts for the force constants", "known_error": "In our test of r²SCAN near 300 K on 44 crystals that are bonded in three dimensions, it lay typically 13% above single crystals' measured values and 50% above polycrystals', and one in ten was off by a factor of 2."}, "notes": ["The conductivity is a mean over directions, for the perfect lattice as it is at 0 K, whether or not that survives to this temperature.", "The force constants were fitted to the forces in 156 randomly displaced supercells, with Born charges found by perturbation theory with r²SCAN.", "The strongest bonds set the cubic forces' share, which says little of a loosely held atom.", "The carriers' medians are weighted by the heat that each mode carries, and that of the free path needn't be the product of the other two. These medians follow whichever modes still carry the heat, so more scattering can raise them.", "The carriers' speed along a direction is only its part that way, and the figures that name no direction are of the mean.", "Branches are counted from the lowest at each wavevector.", "The phonons' mesh has 2,142 wavevectors, and a listed mode's share of the heat is that of all its equivalent wavevectors together. The modes nearest Γ also stand for the longer waves that the mesh misses, so their shares, and those of the lowest frequencies, depend on the mesh.", "Tunnelling between branches is in the conductivity, and is left out of the shares of the heat and of the medians.", "The crystal is taken as perfectly ordered, and any mixing of its elements on one kind of site, as in a solid solution, would usually lower the conductivity, and greatly if their masses differ widely.", "An element's sites are numbered in the order in which the structure lists them.", "Wavevectors q are in the reciprocal axes of the conventional cell.", "The values leave out spin–orbit coupling.", "The remaining notes are on the crystal's structure and ground state.", "The gap in r²SCAN is typically 20 to 30% too narrow, by our tests."], "structure": {"cell": {"a": 6.344, "b": 6.847, "c": 3.07}, "sites": [["Mg", "2a", 0, 0, 0], ["Te", "2c", 0.5, 0, 0.5], ["O", "4h", 0.2078, 0, 0.5], ["O", "4i", 0, 0.3139, 0]], "relaxed_in": "r²SCAN", "starting_structure": "a calculated one from the Open Quantum Materials Database"}, "values": {"conductivity_W_per_m_K": 13, "conductivity_by_axis_W_per_m_K": {"a": 13, "b": 4.8, "c": 22}, "isotopically_pure_conductivity_W_per_m_K": 14, "conductivity_in_100_nm_grains_W_per_m_K": 9.2, "conductivity_by_axis_within_one_100_nm_grain_W_per_m_K": {"a": 8.4, "b": 3.1, "c": 16}, "frequency_below_which_heat_is_carried_in_100_nm_grains_cm-1": {"50%": 142, "90%": 388}, "percent_of_heat_by_the_lowest_three_branches_in_100_nm_grains": 67, "lattice_thermal_diffusivity_mm2_per_s": 3.9, "isochoric_heat_capacity_MJ_per_m3_K": 3.38, "heat_carriers": {"median_free_path_nm": 22, "median_speed_km_per_s": 4.0, "median_lifetime_ps": 5.7, "percent_of_heat_capacity_that_carries_half_the_heat": 1.6}, "heat_carriers_along_the_best_direction": {"median_speed_km_per_s": 3.7, "median_lifetime_ps": 3.8, "percent_of_heat_capacity_that_carries_half_the_heat": 1.8}, "heat_carriers_along_the_worst_direction": {"median_speed_km_per_s": 2.3, "median_lifetime_ps": 6.4, "percent_of_heat_capacity_that_carries_half_the_heat": 0.36}, "frequency_below_which_heat_is_carried_cm-1": {"50%": 110, "90%": 343}, "percent_of_heat_by_frequency_cm-1": {"0 to 50": 17, "50 to 100": 28, "100 to 150": 21, "150 to 200": 13, "200 to 250": 4, "250 to 300": 4, "300 to 350": 3, "350 to 400": 3, "400 to 450": 2, "over 450": 5}, "percent_of_heat_by_branch": {"1": 24, "2": 27, "3": 26, "4": 5, "5": 2, "6": 2, "7 to 18": 14}, "modes_that_carry_the_most_heat": [{"branch": 3, "at": "q = (0, 0, 1/17)", "equivalent_wavevectors": 2, "frequency_cm-1": 55, "speed_km_per_s": 8.6, "lifetime_ps": 45, "percent_of_heat": 2.8}, {"branch": 3, "at": "q = (1/9, 1/7, 0)", "equivalent_wavevectors": 4, "frequency_cm-1": 56, "speed_km_per_s": 7.6, "lifetime_ps": 26, "percent_of_heat": 2.2}, {"branch": 3, "at": "q = (1/9, 0, 0)", "equivalent_wavevectors": 2, "frequency_cm-1": 51, "speed_km_per_s": 8.6, "lifetime_ps": 32, "percent_of_heat": 1.7}, {"branch": 1, "at": "q = (1/9, 0, 0)", "equivalent_wavevectors": 2, "frequency_cm-1": 16, "speed_km_per_s": 2.7, "lifetime_ps": 320, "percent_of_heat": 1.7}, {"branch": 2, "at": "q = (1/9, 0, 1/17)", "equivalent_wavevectors": 4, "frequency_cm-1": 46, "speed_km_per_s": 5.3, "lifetime_ps": 43, "percent_of_heat": 1.7}, {"branch": 3, "at": "q = (1/9, 1/7, 1/17)", "equivalent_wavevectors": 8, "frequency_cm-1": 78, "speed_km_per_s": 7.5, "lifetime_ps": 11, "percent_of_heat": 1.6}, {"branch": 1, "at": "q = (1/9, 0, 1/17)", "equivalent_wavevectors": 4, "frequency_cm-1": 28, "speed_km_per_s": 3.5, "lifetime_ps": 96, "percent_of_heat": 1.6}, {"branch": 2, "at": "q = (0, 1/7, 0)", "equivalent_wavevectors": 2, "frequency_cm-1": 26, "speed_km_per_s": 3.6, "lifetime_ps": 130, "percent_of_heat": 1.6}], "heat_capacity_weighted_anharmonic_linewidth_percent_of_frequency": 2.4, "cubic_forces_at_classical_thermal_displacements_percent_of_harmonic": 18, "four_phonon_percent_of_heat_carrying_phonons_scattering": 11, "tunnelling_percent_of_conductivity": 3}, "ground_state": {"method": "r²SCAN", "program": "dft", "energy_above_hull_meV_per_atom": 21, "magnetic_order": "none"}, "notes_on_the_results": {"notes": ["The conductivity would be 14% higher without four-phonon scattering, and unchanged in the relaxation-time approximation.", "Our own correction for the longest sound waves, which phono3py's mesh samples poorly, gives 9% of the conductivity.", "The grains' walls are taken to scatter every phonon. The conductivity in grains includes 0.41 W/(m K) of tunnelling, which was calculated again with the walls' scattering added to the modes' widths. The values by axis within one grain include tunnelling.", "Tunnelling isn't calculated again for the mean values without four-phonon scattering and with one isotope of each element, but is held at 0.41 W/(m K).", "By the fitted force constants, the lowest optical mode at Γ is 127 cm⁻¹, with 100% of its kinetic energy on O (59% on O1 and 41% on O2); and the lowest mode of the waves that double the cell, at the zone-boundary point q = (1, 0, 0), is 88 cm⁻¹, moving the atoms mostly along a, with 64% of its kinetic energy on Te, 24% on O (14% on O1 and 10% on O2) and 12% on Mg. A mode can be low because its atoms are heavy, so these shares needn't show which atom is held most loosely.", "A separate calculation of its harmonic spectrum, by frozen waves, found no imaginary mode at its own wavevectors.", "The remaining notes are on the crystal's structure and ground state.", "The crystal lies 21 meV per atom above another structure of this formula, one from the Materials Project in space group P2/c."]}, "run_times": {"this_property": ["Drawing of randomly displaced supercells: 1 s on 4 vCPUs (AMD EPYC).", "r²SCAN single point, 158 runs: from 7 s (18 atoms, 36 k-points) to 43 s (30 atoms, 24 k-points) on 4 vCPUs, summing to 44 min.", "r²SCAN single point, 2 runs (30 atoms, 36 k-points): 6 to 8 s each on 16 vCPUs.", "r²SCAN DFPT permittivity and Born charges with their ground state (6 atoms, 216 k-points, further k-points of its own for the field's response): 46 s on 4 vCPUs (Intel Xeon).", "phono3py and FourPhonon, phonon Boltzmann transport with three-phonon scattering and randomly sampled four-phonon processes, after a fit of force constants to given forces (6 atoms, 2,142 three-phonon q-points): 4.0 min on 16 vCPUs (AMD EPYC).", "Together these used 4.1 vCPU-hours."]}}